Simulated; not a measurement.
{"formula": "GeO2", "space_group": "P3_121", "property": "a dopant's or impurity's charge states, levels and formation energy", "of": {"defect": "Zn on Ge's site"}, "series": ["Guests on Ge's site in GeO2 (P3_121)", "Zn on Ge's site in different crystals"], "results": {"r²SCAN": {"method": {"name": "r²SCAN supercell at one k-point, searched from several starting structures in PBEsol, corrected for its size, and set against HSE06's band edges, with the energies of the states that are stable or nearly so from a larger supercell of 162 atoms", "program": "VASP 6.6.1 for the supercells and the alignment of the band edges, and our DFT code for the host's permittivities, gap in HSE06 and competing phases, with our own scripts for the search, the relaxations and the size correction", "known_error": "As it's run here, against 16 measured levels of s and p elements on a site (12 in Si or Ge), this method was 0.09 eV off on average, or 7% of the gap (34% at worst), where guessing mid-gap is 31% off. That passed our mark. It gave no value for 2 more. The tests of the method as it's run here weren't blind: the calculation, and our rules for which values count, were refined after results on those cases had been seen, though nothing was fitted to them. Localised holes have come out as much as 0.8 eV too deep, which for Zn in Ga₂O₃ was 108% of the measured depth. Formation energies were checked only for 8 interstitial 3d metals in Si, and were 0.43 eV (16%) from measured ones on average, and mostly too low.", "formation_energies": "They are VASP's, all raised by 0.07 eV, which is our DFT code's difference from it on single points at a charge of −2, each with its own elements. That is because VASP's PAW files here are lighter."}, "values": {"host_band_gap_in_HSE06_eV": 5.49, "stable_charges": [0, -1, -2], "further_charges_may_be_stable": true, "transition_levels": [{"charges": "0/-1", "above_valence_band_eV": null, "below_conduction_band_eV": null}, {"charges": "-1/-2", "rests_on": "the carrier's orbital in the distorted cell without it, which avoids self-interaction", "above_valence_band_eV": 3.52, "below_conduction_band_eV": 1.96, "kind": "hole localised at the defect"}], "formation_energy_with_fermi_level_at_valence_band_top_eV": {"0": null, "-1": 6.91, "-2": 10.44}, "formation_energy_with_fermi_level_in_mid_gap_eV": null, "growth_for_these_energies": {"favours_the_defect": "most", "chemical_potentials_from_elements_at_0_K_eV": {"Zn": -2.55, "Ge": -3.08}, "in_equilibrium_with": ["O₂ gas at 1000 K and 1 bar", "solid Zn₂Ge₃O₈ from the Materials Project"]}, "unpaired_electrons": {"0": 2, "-1": 1, "-2": 0}}, "bader_charges": {"method": "Bader's partition of r²SCAN's density in our DFT code, on VASP's structures and spins, in units of e. They are usually much smaller than formal charges.", "by_the_cell's_charge": {"+4": {"guest": 1.4, "atom_that_it_replaces": 2.53, "nearest_neighbours": [{"element": "O", "count": 4, "mean_charge": -0.98, "in_the_perfect_crystal": -1.27}]}, "+3": {"guest": 1.36, "atom_that_it_replaces": 2.53, "nearest_neighbours": [{"element": "O", "count": 4, "mean_charge": -1.15, "in_the_perfect_crystal": -1.27}]}, "+2": {"guest": 1.32, "atom_that_it_replaces": 2.53, "nearest_neighbours": [{"element": "O", "count": 2, "mean_charge": -1.18, "in_the_perfect_crystal": -1.27}]}, "0": {"guest": 1.51, "atom_that_it_replaces": 2.53, "nearest_neighbours": [{"element": "O", "count": 4, "mean_charge": -1.02, "in_the_perfect_crystal": -1.27}]}, "−2": {"guest": 1.36, "atom_that_it_replaces": 2.53, "nearest_neighbours": [{"element": "O", "count": 4, "mean_charge": -1.25, "in_the_perfect_crystal": -1.27}]}}}, "second_code": {"method": "Our DFT code repeated the stable states in r²SCAN as single points on VASP's structures and spins, with its own PAW files and its own energies of the elements. It then searched each for a lower electronic state, with the spin free and the atoms held. The structures, the band edges, any change in a larger supercell and any hydrogen-like estimate are taken from the first calculation, so those aren't checked. For a localised carrier only the closed shell at its structure was repeated, since its energy is taken from that.", "levels_above_valence_band": {"(−1/−2)": {"VASP_eV": 3.52, "dft_eV": 3.48, "difference_as_percent_of_the_gap": -0.7}}, "search_by_charge": {"+4": "It found no state more than 0.05 eV lower.", "+3": "It found no state more than 0.05 eV lower.", "+2": "It found no state more than 0.05 eV lower.", "0": "It found no state more than 0.05 eV lower.", "−2": "It found no state more than 0.05 eV lower."}}}, "HSE06": {"method": {"name": "HSE06 supercell at one k-point, with the atoms relaxed from where r²SCAN left them after a search in PBEsol, and also from where the other hybrid did, and corrected for its size, with r²SCAN's changes of energy in a larger supercell of 162 atoms", "program": "Our DFT code, after the semilocal runs in VASP 6.6.1, with our own scripts for the search, the relaxations and the size correction", "known_error": "As it's run here, against 18 measured levels of s and p elements on a site (13 in Si or Ge), this method was 0.08 eV off on average, or 9% of the gap (36% at worst), and mostly too high, where guessing mid-gap is 32% off. That passed our mark. The tests of the method as it's run here weren't blind: the calculation, and our rules for which values count, were refined after results on those cases had been seen, though nothing was fitted to them. It usually binds a localised hole less deeply than the study in r²SCAN does."}, "values": {"host_band_gap_eV": 5.59, "stable_charges": null, "transition_levels": [{"charges": "+4/+3", "above_valence_band_eV": null, "below_conduction_band_eV": null}, {"charges": "+3/+2", "above_valence_band_eV": null, "below_conduction_band_eV": null}, {"charges": "+2/-1", "above_valence_band_eV": null, "below_conduction_band_eV": null}, {"charges": "-1/-2", "above_valence_band_eV": 2.93, "below_conduction_band_eV": 2.65}], "capture_of_a_carrier": {"charge_before": -1, "captures": "electron", "zero_phonon_line_eV": 2.65, "relaxation_energy_eV": 1.33, "mean_phonon_energy_meV": 62, "huang_rhys_factor": 21.6, "classical_barrier_to_nonradiative_capture_eV": 0.33, "emission_peak_if_radiative_eV": 1.32, "emission_width_at_300_K_eV": 0.74}}}, "DD-RSH-CAM": {"method": {"name": "DD-RSH-CAM supercell at one k-point, with the atoms relaxed from where r²SCAN left them after a search in PBEsol, and also from where the other hybrid did, and corrected for its size, with r²SCAN's changes of energy in a larger supercell of 162 atoms", "program": "Our DFT code, after the semilocal runs in VASP 6.6.1, with our own scripts for the search, the relaxations and the size correction", "known_error": "As it's run here, against 16 measured levels of s and p elements on a site (13 in Si or Ge), this method was 0.10 eV off on average, or 10% of the gap (42% at worst), and mostly too high, where guessing mid-gap is 31% off. That passed our mark. It gave no value for 2 more. The tests of the method as it's run here weren't blind: the calculation, and our rules for which values count, were refined after results on those cases had been seen, though nothing was fitted to them. Localised holes have come out over 1 eV too deep, which for Li in MgO is over 150% of the measured depth."}, "values": {"host_band_gap_eV": 8.38, "stable_charges": null, "transition_levels": [{"charges": "+4/+3", "above_valence_band_eV": null, "below_conduction_band_eV": null}, {"charges": "+3/+2", "above_valence_band_eV": null, "below_conduction_band_eV": null}, {"charges": "+2/0", "above_valence_band_eV": null, "below_conduction_band_eV": null}, {"charges": "0/-1", "above_valence_band_eV": null, "below_conduction_band_eV": null}, {"charges": "-1/-2", "above_valence_band_eV": 4.98, "below_conduction_band_eV": 3.4}]}}}, "explaining_quantities": {"about": "These are for the first supercell, and the charges that came out stable, except those whose energy is only an estimate. Each functional relaxes from the last one's structure, and stops once it's predicted to gain under 8 meV more (16 in r²SCAN, after its first step), so distances may be a few hundredths of an Å off its own minimum, or still the last one's. One k-point can split bonds that should be equal, by as much as 6% for a soft centre in a narrow gap, and so a splitting of that size doesn't show a real distortion. A guest's move off its site may be false too. Orbitals are Kohn–Sham ones at the supercell's one k-point, which misses the band edges, and count from that functional's own valence-band top with no correction for the cell's charge, so they aren't transition levels. The nearest atoms needn't all be bonded.", "host_band_edges_on_r²SCAN's_structure_with_the_mean_potentials_aligned": {"r²SCAN": {"valence_band_top_eV": 0.0, "conduction_band_bottom_eV": 4.24}, "HSE06": {"valence_band_top_eV": -0.88, "conduction_band_bottom_eV": 4.61}}, "host_static_permittivity_in_r²SCAN_principal_values": [5.9, 5.9, 6.0], "r²SCAN": {"moments_and_shares": "within VASP's atomic spheres", "nearest_atoms_of_the_replaced_atom_Å": {"O": [1.76, 1.76, 1.77, 1.77]}, "by_charge": {"+4": {"is_settled": false, "nearest_atoms_Å": {"O": [2.0, 2.0, 2.0, 2.0]}, "guest_off_its_site_Å": 2.47, "largest_move_of_a_host_atom_Å": 1.47, "the_cell's_moment_μB": 0, "highest_filled_orbital": {"eV": 0.29, "percent_on_the_guest": 0}, "lowest_empty_orbital": {"eV": 3.61, "percent_on_the_guest": 2}}, "+3": {"is_settled": false, "nearest_atoms_Å": {"O": [1.9, 1.9, 2.09, 2.1]}, "guest_off_its_site_Å": 2.28, "largest_move_of_a_host_atom_Å": 1.35, "the_cell's_moment_μB": 1, "moment_on_the_guest_μB": 0.0, "highest_filled_orbital": {"eV": 1.27, "percent_on_the_guest": 8}, "lowest_empty_orbital": {"eV": 2.19, "percent_on_the_guest": 1}}, "+2": {"is_settled": false, "nearest_atoms_Å": {"O": [1.84, 1.85, 2.26, 2.28]}, "guest_off_its_site_Å": 2.03, "largest_move_of_a_host_atom_Å": 1.51, "the_cell's_moment_μB": 2, "moment_on_the_guest_μB": 0.0, "highest_filled_orbital": {"eV": 1.71, "percent_on_the_guest": 7}, "lowest_empty_orbital": {"eV": 4.51, "percent_on_the_guest": 1}}, "0": {"is_settled": false, "nearest_atoms_Å": {"O": [1.85, 1.85, 1.88, 1.88]}, "guest_off_its_site_Å": 0.11, "largest_move_of_a_host_atom_Å": 0.17, "the_cell's_moment_μB": 2, "moment_on_the_guest_μB": 0.18, "highest_filled_orbital": {"eV": 0.51, "percent_on_the_guest": 3}, "lowest_empty_orbital": {"eV": 0.95, "percent_on_the_guest": 14}}, "-1": {"nearest_atoms_Å": {"O": [1.86, 1.88, 1.88, 1.88]}, "guest_off_its_site_Å": 0.04, "largest_move_of_a_host_atom_Å": 0.21, "percent_of_the_trapped_carrier_on_the_guest": 34}, "-2": {"nearest_atoms_Å": {"O": [1.92, 1.92, 1.95, 1.95]}, "guest_off_its_site_Å": 0.15, "largest_move_of_a_host_atom_Å": 0.3, "the_cell's_moment_μB": 0, "highest_filled_orbital": {"eV": 1.85, "percent_on_the_guest": 25}, "lowest_empty_orbital": {"eV": 4.72, "percent_on_the_guest": 0}}}}, "HSE06": {"moments_and_shares": "Hirshfeld's and Voronoi's, in our DFT code", "nearest_atoms_of_the_replaced_atom_Å": {"O": [1.74, 1.74, 1.74, 1.74]}, "by_charge": {"+4": {"is_settled": false, "nearest_atoms_Å": {"O": [2.0, 2.0]}, "guest_off_its_site_Å": 2.47, "largest_move_of_a_host_atom_Å": 1.44, "the_cell's_moment_μB": 0, "highest_filled_orbital": {"eV": 0.26, "percent_on_the_guest": 0}, "lowest_empty_orbital": {"eV": 5.56, "percent_on_the_guest": 4}}, "+3": {"is_settled": false, "nearest_atoms_Å": {"O": [1.85, 1.94, 2.09, 2.13]}, "guest_off_its_site_Å": 2.26, "largest_move_of_a_host_atom_Å": 1.69, "the_cell's_moment_μB": 1, "moment_on_the_guest_μB": -0.01, "highest_filled_orbital": {"eV": 1.38, "percent_on_the_guest": 5}, "lowest_empty_orbital": {"eV": 3.67, "percent_on_the_guest": 2}}, "+2": {"is_settled": false, "nearest_atoms_Å": {"O": [1.83, 1.83, 2.28, 2.31]}, "guest_off_its_site_Å": 1.98, "largest_move_of_a_host_atom_Å": 1.43, "the_cell's_moment_μB": 2, "moment_on_the_guest_μB": 0.0, "highest_filled_orbital": {"eV": 1.78, "percent_on_the_guest": 1}, "lowest_empty_orbital": {"eV": 6.07, "percent_on_the_guest": 1}}, "-1": {"is_settled": false, "nearest_atoms_Å": {"O": [1.87, 1.88, 1.9, 2.16]}, "guest_off_its_site_Å": 0.37, "largest_move_of_a_host_atom_Å": 0.36, "the_cell's_moment_μB": 1, "moment_on_the_guest_μB": 0.02, "highest_filled_orbital": {"eV": 1.44, "percent_on_the_guest": 12}, "lowest_empty_orbital": {"eV": 2.98, "percent_on_the_guest": 2}}, "-2": {"is_settled": false, "nearest_atoms_Å": {"O": [1.92, 1.92, 1.94, 1.94]}, "guest_off_its_site_Å": 0.14, "largest_move_of_a_host_atom_Å": 0.32, "the_cell's_moment_μB": 0, "highest_filled_orbital": {"eV": 1.79, "percent_on_the_guest": 13}, "lowest_empty_orbital": {"eV": 6.29, "percent_on_the_guest": 0}}}}, "DD-RSH-CAM": {"moments_and_shares": "Hirshfeld's and Voronoi's, in our DFT code", "nearest_atoms_of_the_replaced_atom_Å": {"O": [1.71, 1.71, 1.72, 1.72]}, "by_charge": {"+4": {"is_settled": false, "nearest_atoms_Å": {"O": [1.97, 1.97]}, "guest_off_its_site_Å": 2.49, "largest_move_of_a_host_atom_Å": 1.45, "the_cell's_moment_μB": 0, "highest_filled_orbital": {"eV": 0.29, "percent_on_the_guest": 0}, "lowest_empty_orbital": {"eV": 8.71, "percent_on_the_guest": 4}}, "+3": {"is_settled": false, "nearest_atoms_Å": {"O": [1.82, 2.06, 2.1]}, "guest_off_its_site_Å": 2.28, "largest_move_of_a_host_atom_Å": 1.47, "the_cell's_moment_μB": 1, "moment_on_the_guest_μB": -0.01, "highest_filled_orbital": {"eV": 1.66, "percent_on_the_guest": 3}, "lowest_empty_orbital": {"eV": 6.89, "percent_on_the_guest": 2}}, "+2": {"is_settled": false, "nearest_atoms_Å": {"O": [1.82, 1.82, 2.25, 2.28]}, "guest_off_its_site_Å": 2.01, "largest_move_of_a_host_atom_Å": 1.43, "the_cell's_moment_μB": 2, "moment_on_the_guest_μB": 0.0, "highest_filled_orbital": {"eV": 1.77, "percent_on_the_guest": 5}, "lowest_empty_orbital": {"eV": 8.93, "percent_on_the_guest": 1}}, "0": {"is_settled": false, "nearest_atoms_Å": {"O": [1.81, 1.81, 2.1, 2.11]}, "guest_off_its_site_Å": 0.5, "largest_move_of_a_host_atom_Å": 0.38, "the_cell's_moment_μB": 2, "moment_on_the_guest_μB": 0.02, "highest_filled_orbital": {"eV": 1.03, "percent_on_the_guest": 7}, "lowest_empty_orbital": {"eV": 6.04, "percent_on_the_guest": 2}}, "-1": {"is_settled": false, "nearest_atoms_Å": {"O": [1.86, 1.87, 1.89, 2.13]}, "guest_off_its_site_Å": 0.35, "largest_move_of_a_host_atom_Å": 0.37, "the_cell's_moment_μB": 1, "moment_on_the_guest_μB": 0.01, "highest_filled_orbital": {"eV": 1.61, "percent_on_the_guest": 8}, "lowest_empty_orbital": {"eV": 6.64, "percent_on_the_guest": 1}}, "-2": {"is_settled": false, "nearest_atoms_Å": {"O": [1.91, 1.91, 1.93, 1.93]}, "guest_off_its_site_Å": 0.14, "largest_move_of_a_host_atom_Å": 0.33, "the_cell's_moment_μB": 0, "highest_filled_orbital": {"eV": 1.91, "percent_on_the_guest": 8}, "lowest_empty_orbital": {"eV": 9.14, "percent_on_the_guest": 0}}}}}, "structure": {"host": {"relaxed_in": "r²SCAN", "relaxed_by": "our DFT code", "cell": {"a": 4.988, "c": 5.674}, "sites": [["Ge", "3a", 0.4511, 0, "1/3"], ["O", "6c", 0.093, 0.6968, 0.4232]], "starting_structure": "a measured one from the Crystallography Open Database"}, "defect_in_r²SCAN": {"supercell_vectors_Å": [[-4.988, -8.639, 0.0], [-9.975, 0.0, 0.0], [0.0, 0.0, -11.349]], "the_16_nearest_atoms_from_the_guest_by_charge_Å": {"+4, not settled": [["O", 1.52, 1.2, -0.49], ["O", -1.42, -0.43, -1.35], ["O", 1.52, -1.2, 0.51], ["O", -1.39, 0.42, 1.38], ["O", -2.61, -0.56, -0.3], ["O", -2.61, 0.53, 0.37], ["Ge", 2.79, 0.01, 0.02], ["O", 0.74, -1.62, -2.37], ["O", 0.75, 1.63, 2.4], ["Ge", -0.91, -2.11, -1.95], ["Ge", -0.9, 2.11, 1.98], ["O", -1.04, 3.01, 0.48], ["O", -1.04, -3.02, -0.46], ["Ge", 1.61, 2.39, -1.88], ["Ge", 1.6, -2.38, 1.9], ["O", 0.77, 1.56, -3.19]], "+3, not settled": [["O", -1.15, -0.37, -1.47], ["O", -1.15, 0.37, 1.47], ["O", 1.65, 1.19, -0.51], ["O", 1.65, -1.19, 0.52], ["Ge", -0.7, -1.99, -1.98], ["Ge", -0.71, 1.98, 1.99], ["Ge", 2.9, 0.0, 0.0], ["O", -3.0, 0.45, 0.42], ["O", -3.01, -0.4, -0.43], ["O", 1.02, -1.74, -2.37], ["O", 1.02, 1.74, 2.38], ["O", -0.86, 3.02, 0.55], ["O", -0.87, -3.02, -0.54], ["Ge", 1.77, 2.37, -1.88], ["Ge", 1.77, -2.37, 1.89], ["O", 0.99, 1.59, -3.25]], "+2, not settled": [["O", -0.86, -0.29, -1.6], ["O", -0.76, 0.23, 1.66], ["O", 1.85, 1.18, -0.51], ["O", 1.85, -1.23, 0.52], ["Ge", -0.38, 1.86, 2.04], ["Ge", -0.43, -1.91, -2.0], ["O", -0.58, 2.88, 0.58], ["Ge", 3.07, -0.01, 0.02], ["O", -0.61, -2.98, -0.57], ["O", -3.22, -0.01, 0.24], ["O", 1.33, -1.84, -2.36], ["O", 1.37, 1.84, 2.39], ["O", -3.14, -1.23, 0.38], ["Ge", 2.02, 2.35, -1.86], ["Ge", 2.01, -2.38, 1.88], ["O", 1.26, 1.61, -3.28]], "0, not settled": [["O", -1.0, 1.48, -0.49], ["O", -0.98, -1.5, 0.48], ["O", 1.1, 0.29, 1.5], ["O", 1.09, -0.32, -1.5], ["Ge", 1.75, 1.88, 1.91], ["Ge", 1.75, -1.9, -1.91], ["Ge", -0.76, 2.48, -1.92], ["Ge", -0.75, -2.5, 1.91], ["O", -1.55, 1.72, 2.37], ["O", -1.55, -1.74, -2.37], ["O", 1.55, 2.91, 0.48], ["O", 1.55, -2.93, -0.48], ["O", 0.93, 2.66, -2.4], ["O", 0.93, -2.7, 2.4], ["O", -1.56, 1.73, -3.31], ["O", -1.55, -1.76, 3.31]], "-1": [["O", -1.18, 1.32, -0.55], ["O", 1.12, 0.17, 1.5], ["O", 1.15, -0.2, -1.48], ["O", -1.18, -1.37, 0.52], ["Ge", 1.69, 1.76, 1.89], ["Ge", 1.69, -1.8, -1.88], ["Ge", -0.86, 2.39, -1.89], ["Ge", -0.87, -2.4, 1.86], ["O", 1.5, 2.86, 0.5], ["O", 1.49, -2.91, -0.51], ["O", -1.62, 1.74, 2.35], ["O", -1.61, -1.77, -2.34], ["O", 0.82, 2.66, -2.38], ["O", 0.8, -2.7, 2.38], ["O", -1.62, 1.75, -3.37], ["O", -1.62, -1.78, 3.36]], "-2": [["O", -1.14, -1.49, 0.42], ["O", -1.14, 1.49, -0.42], ["O", 1.17, -0.18, -1.55], ["O", 1.16, 0.18, 1.55], ["Ge", -0.78, 2.42, -1.81], ["Ge", -0.78, -2.42, 1.81], ["Ge", 1.76, -1.74, -1.91], ["Ge", 1.76, 1.74, 1.92], ["O", 1.6, 2.85, 0.52], ["O", 1.59, -2.85, -0.52], ["O", -1.51, 1.75, 2.38], ["O", -1.51, -1.76, -2.37], ["O", 0.89, 2.7, -2.36], ["O", 0.9, -2.7, 2.36], ["O", -3.78, 0.43, 1.39], ["O", -3.78, -0.44, -1.39]]}}}, "notes": {"on all the methods": ["Charges from +4 to −4 were calculated, in a supercell of 72 atoms whose images lie 10.0 Å apart. There, at one mean-value k-point, away from Γ, VASP relaxed 126 defect structures with PBEsol, and then, with r²SCAN, the best at each charge that the defect held. A relaxation stops, often at its first step in the second functional, once it is predicted to gain under 4 meV more in the first or 8 meV in the second (16 after its first step), and that gain is counted. One that runs out of steps may have up to 50 meV left. The size correction (after Kumagai and Oba) uses a static permittivity of 5.9 to 6.0 by axis. Of the structures in PBEsol, 60 began from random distortions, at charges of +4, +3, +2, +1, 0, −1 and −2, and 29 of these came to no usable end. Where PBEsol left other forms near the best there, the lowest few were relaxed in r²SCAN too. Last, 14 in PBEsol began from the best structure of a nearby charge, which led to a lower state at a charge of +2. That stage, with its finds carried to nearby charges, lowered the first supercell's own state by 0.86 eV at +2. Since the first supercell's size can decide between close structures, three more of them, at charges of +4 and +2, were relaxed in r²SCAN in a larger one too. No clearly lower state came of that.", "At a charge of +4, +3 and +2 the larger supercell changed the energy by far more than is usual, so the two cells may have relaxed to different structures, and the energies and levels there are less sure.", "Only the nearest neighbours are listed, so longer bonds may be left out.", "Every value leaves out spin–orbit coupling, which in r²SCAN hardly changes the host's gap.", "The host was relaxed with its symmetry kept. On a coarser k-mesh that both codes took, VASP's gap with the supercell's PAW files differs from our DFT code's in HSE06 by −0.032 eV (−0.6%), and in DD-RSH-CAM by −0.039 eV (−0.5%).", "DD-RSH-CAM's share of exact exchange comes from the electronic permittivity in r²SCAN, and wasn't made self-consistent. Fitted to the screening in the random-phase approximation on r²SCAN's bands, its inverse range is 1.37 Å⁻¹.", "The search can still miss a lower structure. In 91 settled defects of a random sample, twelve further random starting structures at each charge that they held lowered the least energy at some Fermi level by over 0.1 eV in 11, in r²SCAN's first supercell. The median of those falls was 0.4 eV (17% of the gap), and the largest 1.9 eV. Counting unstable charges too, 27 of 424 states fell by over 0.1 eV. This record's values include no such further random structures.", "To scale any error here, 0.1 eV is 1.8% of this crystal's gap in HSE06. The tests and other runs of ours that the methods' notes cite mostly used earlier builds of the programs."], "on r²SCAN": ["Aligned by the mean electrostatic potential, HSE06's valence-band top lies 0.88 eV below r²SCAN's, and its conduction-band bottom 0.37 eV above r²SCAN's, whose gap is 4.24 eV with the supercell's settings. Unless it is said below, a deep level stays put while those edges move, so its depth changes by that edge's shift.", "With r²SCAN, VASP also relaxed the states that are stable or nearly so in a larger supercell, of 162 atoms whose images lie 14.3 Å apart, and corrected them likewise. That changed their energies by +1.31 eV at +4, +1.21 eV at +3, +0.96 eV at +2, +0.18 eV at +1, −0.03 eV at 0, +0.01 eV at −1, +0.01 eV at −1 with the hole trapped and +0.03 eV at −2. The results include those changes, while the structures and the relaxation that follows a capture are the first cell's. Any other charge takes the change of the nearest one that was repeated without a trapped carrier. Counting from the valence-band top, the first cell alone gave (+4/+3) at 0.49 eV; (+3/+2) at 1.21 eV; (+2/−1) unsettled at 2.27 eV; (−1/−2) at 3.50 eV. Not all of that is settled. A still larger cell might move (+4/+3), (+3/+2) and (+2/0) by up to as much again, either way.", "At the level (−1/−2) the hole is localised on and around one Zn (one with 4 O neighbours). Its energy is taken from the orbital that it empties, in the distorted cell with that orbital filled, since r²SCAN would spread it out, and moves with the valence-band top from r²SCAN to HSE06.", "At a charge of −2, it has 4 O at 1.92 to 1.95 Å, where Ge had 4 O at 1.75 Å. At a charge of 0, with two unpaired electrons and 87% of the atoms' spin on four O and one Zn, it has 4 O at 1.85 to 1.88 Å, where Ge had 4 O at 1.75 Å. At a charge of +2, with two unpaired electrons and 99% of the atoms' spin on two O, it has 2 O at 1.84 Å, where Ge had 4 O at 1.75 Å (of which 2 O are now 3.23 to 3.40 Å away), and lies 2.0 Å off the site, and one O atom has moved 1.5 Å off its site, and two O have formed a bond of 1.23 Å. At a charge of +3, with one unpaired electron and 84% of the atoms' spin on two O, it has 4 O at 1.90 to 2.10 Å, where Ge had 4 O at 1.75 Å (of which 2 O are now 3.07 Å away), and lies 2.3 Å off the site, and 2 O atoms have moved 1.3 Å off their sites, and two O have formed a bond of 1.20 Å. At a charge of +4, it has 4 O at 2.00 Å, where Ge had 4 O at 1.75 Å (of which 2 O are now 2.69 Å away), and lies 2.5 Å off the site, and 2 O atoms have moved 1.4 to 1.5 Å towards the defect's site, and two O have formed a bond of 1.28 Å. At a charge of −1 the defect has the localised hole. 34% of its orbital is on one Zn, with 55% in all on four O nearby. The Zn's 4 bonds to O, of 1.92 to 1.95 Å, shorten by between 0.04 and 0.07 Å.", "The following capture's numbers are only for information, and aren't settled, since the energy of one of its two charges isn't. At a charge of +2 the defect can capture an electron from the conduction-band bottom, which frees 3.28 eV. Its luminescence isn't settled, since with the atoms held the charge of +1 didn't stay on the defect, so these numbers are only for information. Of that relaxation, 0.04 eV is the correction for the cell's size, mostly for the ions' polarisation beyond it. The motion and its forces are only those within the cell. By the forces that set off that motion, the phonons' mean energy is 13 meV, and so the Huang–Rhys factor is 148. That makes the band 0.38 eV wide at half its height in the cold, and 0.76 eV at 300 K. The two states' parabolas cross 0.21 eV up, which is the classical barrier to capture without light. Any error in HSE06's gap passes into these energies. This capture is at the level (+2/+1), 2.20 eV above the valence-band top and 3.28 eV below the conduction-band bottom. That isn't among the levels above, since the state at a charge of +1 misses being stable by 0.26 eV where it comes nearest. In that state, with one unpaired electron and 86% of the atoms' spin on two O, it has 3 O at 1.79 to 2.07 Å, where Ge had 4 O at 1.75 Å (of which 1 O is now 2.55 Å away), and lies 0.7 Å off the site, and one O atom has moved 2.0 Å off its site, and two O have formed a bond of 1.36 Å.", "At a charge of 0 the second hole comes out 1.56 eV less deep than the first, but from plain r²SCAN, which tends to spread such carriers. So that charge may well lie lower, and its energy and levels aren't settled. That charge may be the lowest in mid-gap, so the energy there isn't settled. By this method a hole also traps itself in the perfect crystal, by 0.81 eV, so no more than the rest of its depth binds it to the defect. Whether a charge more positive than 0 is stable isn't known, since that turns on an energy that this method can't give.", "These numbers aren't settled, and are only for information. With the Fermi level at the valence-band top, the formation energy came out at −0.30 eV at a charge of +4, 0.08 eV at +3, 1.05 eV at +2, 3.25 eV at +1 and 4.95 eV at 0. Counted from the valence-band top, the runs put the level (+4/+3) at 0.39 eV, the level (+3/+2) at 0.97 eV, the level (+2/0) at 1.95 eV and the level (0/−1) at 1.97 eV. In mid-gap the formation energy came out at 4.17 eV.", "O₂ is taken as no richer than at 1000 K and 1 bar, and all else is at 0 K. With the Fermi level less than 0.27 eV below the conduction-band bottom its energy is below zero, so it would form until it had pushed the Fermi level back.", "In GaN, two holes that spread as far over their neighbours as this one still came out about 0.2 eV too deep, or 6% of its gap, in the larger supercell. HSE06 often makes so wide a gap too narrow, by a few tenths of an eV or, in the widest, by over 2 eV, so levels may lie further from one edge or both than is given, and one just inside the true gap may be missed. The edges' error also passes into the formation energies of charged states, and of those with a shallow or localised carrier.", "The chemical potentials rest on energies at 0 K in r²SCAN, by our DFT code, of the elements, the host and any competing phases, each relaxed within its symmetry and searched for lower magnetic states in small cells. Those phases were picked from lists of known and predicted crystals by earlier calculations and learned potentials' estimates, so one may have been missed. Unmeasured cells that seem to be only the host with a little of the guest weren't counted.", "Between the charges +4 and +3 this Zn's Bader charge changes by only 0.04 e, so the carriers that make that difference probably lie mostly on the host's atoms.", "Between the charges +3 and +2 this Zn's Bader charge changes by only 0.04 e, so the carriers that make that difference probably lie mostly on the host's atoms.", "Between the charges +2 and 0 this Zn's Bader charge changes by only 0.19 e, so the carriers that make that difference probably lie mostly on the host's atoms.", "Between the charges 0 and −2 this Zn's Bader charge changes by only 0.15 e, so the carriers that make that difference probably lie mostly on the host's atoms.", "At a charge of +2, +3 and +4 it has moved so far that it is really an interstitial beside a vacancy.", "This Zn has no valence electron left to give once the defect's charge is −2, so at +4 the further holes are on the host's atoms."], "on HSE06": ["Our DFT code then relaxed the perfect cell and eleven of the defect's structures in HSE06, on the same lattice. The perfect cell's atoms moved by up to 0.06 Å, which gained 0.86 eV, and the defect's structures were given the same moves beforehand. The valence-band top and the gap of 5.58 eV are HSE06's by our DFT code for the crystal's own cell, whose atoms were relaxed likewise, but on a k-mesh and with its symmetry kept. That widened the gap by 0.10 eV.", "The study in r²SCAN has these doubts. At a charge of 0 the second hole comes out 1.56 eV less deep than the first, but from plain r²SCAN, which tends to spread such carriers. So that charge may well lie lower, and its energy and levels aren't settled. That charge may be the lowest in mid-gap, so the energy there isn't settled. By this method a hole also traps itself in the perfect crystal, by 0.81 eV, so no more than the rest of its depth binds it to the defect. Whether a charge more positive than 0 is stable isn't known, since that turns on an energy that this method can't give. The hybrid started only from its structures and what those became in the other hybrid, so a level beside a charge of 0 isn't settled here either.", "At each structure's end our DFT code searched for a lower electronic state, with the net spin free. The atoms were held in that search, so it can miss a state that is lower only once they have moved. For the states that count it found none more than 0.03 eV lower.", "At a charge of +3 the defect was also relaxed from the structure and spin that it has in DD-RSH-CAM, which gave the state that counts, whose gain on relaxing is from there. At a charge of 0 the defect was also relaxed from the structure and spin that it has in DD-RSH-CAM, which gave the state that counts, whose gain on relaxing is from there. At a charge of −1 the defect was also relaxed from the structure and spin that it has in DD-RSH-CAM, which gave the state that counts, whose gain on relaxing is from there.", "With r²SCAN, VASP also relaxed the states that are stable or nearly so in a larger supercell, of 162 atoms whose images lie 14.3 Å apart, and corrected them likewise. That changed their energies by +1.31 eV at +4, +1.21 eV at +3, +0.96 eV at +2, +0.18 eV at +1, −0.03 eV at 0, +0.01 eV at −1 and +0.03 eV at −2. HSE06 wasn't run in that cell, and its energies at those charges are given the same changes. A still larger cell might move a level by up to as much again, either way. Any other charge takes the change of the nearest one that was repeated without a trapped carrier. Where its own hole is spread and not trapped, that state takes the change of the one without it.", "As the Fermi level rises through the gap, the defect's charge seems to go from +4 to +3, then +2, then −1, then −2. (+4/+3) isn't settled, and came out 0.39 eV above the valence-band top and 5.19 eV below the conduction-band bottom. (+3/+2) isn't settled, and came out 0.72 eV above the valence-band top and 4.86 eV below the conduction-band bottom. (+2/−1) isn't settled, and came out 2.33 eV above the valence-band top and 3.25 eV below the conduction-band bottom. It takes more than one electron at once (negative U), and there the charge +1 lies 0.09 eV higher and 0 lies 0.26 eV higher. (−1/−2) lies 2.93 eV above the valence-band top and 2.65 eV below the conduction-band bottom.", "Counting from the valence-band top, the study from r²SCAN's energies, in HSE06's gap of 5.49 eV on r²SCAN's structure, has (+4/+3) at 0.38 eV; (+3/+2) at 0.97 eV; (+2/0) at 1.95 eV; (0/−1) unsettled at 1.97 eV; (−1/−2) at 3.53 eV. That study's energy at a charge of −1 isn't plain r²SCAN's, whose self-interaction tends to spread a carrier. The trapped hole's energy is taken from its orbital, as calculated in the same structure without that carrier. Not all of that study's levels are settled.", "At a charge of −2, it has 4 O at 1.93 Å, where Ge had 4 O at 1.72 Å. At a charge of −1, with one unpaired electron and 84% of the atoms' spin on one O, it has 4 O at 1.87 to 2.16 Å, where Ge had 4 O at 1.72 Å, and lies 0.4 Å off the site. At a charge of +2, with two unpaired electrons and 98% of the atoms' spin on two O, it has 2 O at 1.83 Å, where Ge had 4 O at 1.72 Å (of which 2 O are now 3.24 to 3.36 Å away), and lies 2.0 Å off the site, and one O atom has moved 1.4 Å off its site, and two O have formed a bond of 1.19 Å. At a charge of +3, with one unpaired electron and 96% of the atoms' spin on three O, it has 4 O at 1.85 to 2.13 Å, where Ge had 4 O at 1.72 Å (of which 2 O are now 3.10 to 3.21 Å away), and lies 2.3 Å off the site, and one O atom has moved 1.7 Å off its site, and two O have formed a bond of 1.16 Å. At a charge of +4, it has 4 O at 2.00 Å, where Ge had 4 O at 1.72 Å (of which 2 O are now 2.67 Å away), and lies 2.5 Å off the site, and 2 O atoms have moved 1.4 Å towards the defect's site, and two O have formed a bond of 1.23 Å.", "The defect's own relaxation in HSE06 gained 0.22 eV at +4, 0.69 eV at +3, 0.14 eV at +2, 0.14 eV at +1, 0.06 eV at 0, 0.04 eV at −1 and 0.04 eV at −2. With self-interaction taken out, the study in r²SCAN traps a hole 3.53 eV from the valence-band top, at a charge of −1. Methods can differ by half an eV or more on such a carrier, even on one structure.", "At a charge of −1 the defect can capture an electron from the conduction-band bottom, which frees 2.65 eV. The atoms then move, by 3.5 amu^½ Å in mass-weighted distance, and give 1.33 eV to phonons, so the emission peaks at 1.32 eV. Of that relaxation, 0.35 eV is the correction for the cell's size, mostly for the ions' polarisation beyond it. The motion and its forces are only those within the cell. By the forces that set off that motion, the phonons' mean energy is 62 meV, and so the Huang–Rhys factor is 22. That makes the band 0.67 eV wide at half its height in the cold, and 0.74 eV at 300 K. The two states' parabolas cross 0.33 eV up, which is the classical barrier to capture without light. Any error in HSE06's gap passes into these energies. Stiff modes rule the phonons' mean energy, so the Huang–Rhys factor is a lower bound. This hybrid's light, as it's calculated here, wasn't checked against measurement.", "HSE06 often makes so wide a gap too narrow, by a few tenths of an eV or, in the widest, by over 2 eV, so levels may lie further from one edge or both than is given, and one just inside the true gap may be missed.", "The search can miss holes that are trapped on separate anions, and the hybrid was given a further start for them only where its notes say so, on one choice of atoms. So a state with several holes may lie lower than any here, by some tenths of an eV or more, which would move or add levels on the valence band's side.", "At a charge of +4, +3 or +2, some of the holes are in a bond between the host's own O atoms. In HSE06 the lowest such bond that we found in the perfect crystal, calculated likewise, has its own level (+2/0) 0.27 eV above the valence-band top. The perfect crystal wasn't tried with several such bonds, which may attract each other, so a level at which a second one forms may still be the host's.", "At a charge of +2, +3 and +4 it has moved so far that it is really an interstitial beside a vacancy.", "This Zn has no valence electron left to give once the defect's charge is −2, so at +4 the further holes are on the host's atoms."], "on DD-RSH-CAM": ["Our DFT code then relaxed the perfect cell and eleven of the defect's structures in DD-RSH-CAM, on the same lattice. The perfect cell's atoms moved by up to 0.12 Å, which gained 3.44 eV, and the defect's structures were given the same moves beforehand. The valence-band top and the gap of 8.38 eV are DD-RSH-CAM's by our DFT code for the crystal's own cell, whose atoms were relaxed likewise, but on a k-mesh and with its symmetry kept. That widened the gap by 0.43 eV. DD-RSH-CAM's share of exact exchange falls from 100% at short range to 34% at long range, which is the inverse of the crystal's electronic permittivity, and is half way between at 0.3 Å.", "The study in r²SCAN has these doubts. At a charge of 0 the second hole comes out 1.56 eV less deep than the first, but from plain r²SCAN, which tends to spread such carriers. So that charge may well lie lower, and its energy and levels aren't settled. That charge may be the lowest in mid-gap, so the energy there isn't settled. By this method a hole also traps itself in the perfect crystal, by 0.81 eV, so no more than the rest of its depth binds it to the defect. Whether a charge more positive than 0 is stable isn't known, since that turns on an energy that this method can't give. The hybrid started only from its structures and what those became in the other hybrid, so a level beside a charge of 0 isn't settled here either.", "At each structure's end our DFT code searched for a lower electronic state, with the net spin free. The atoms were held in that search, so it can miss a state that is lower only once they have moved. For the states that count it found none more than 0.03 eV lower.", "At a charge of +3 the defect was also relaxed from the structure and spin that it has in HSE06, which gave no clearly lower state that it holds tightly. At a charge of 0 the defect was also relaxed from the structure and spin that it has in HSE06, which gave the state that counts, whose gain on relaxing is from there. At a charge of −1 the defect was also relaxed from the structure and spin that it has in HSE06, which gave no clearly lower state that it holds tightly.", "With r²SCAN, VASP also relaxed the states that are stable or nearly so in a larger supercell, of 162 atoms whose images lie 14.3 Å apart, and corrected them likewise. That changed their energies by +1.31 eV at +4, +1.21 eV at +3, +0.96 eV at +2, +0.18 eV at +1, −0.03 eV at 0, +0.01 eV at −1 and +0.03 eV at −2. DD-RSH-CAM wasn't run in that cell, and its energies at those charges are given the same changes. A still larger cell might move a level by up to as much again, either way. Any other charge takes the change of the nearest one that was repeated without a trapped carrier. Where its own hole is spread and not trapped, that state takes the change of the one without it.", "As the Fermi level rises through the gap, the defect's charge seems to go from +4 to +3, then +2, then 0, then −1, then −2. (+4/+3) isn't settled, and came out 1.62 eV above the valence-band top and 6.76 eV below the conduction-band bottom. (+3/+2) isn't settled, and came out 2.51 eV above the valence-band top and 5.87 eV below the conduction-band bottom. (+2/0) isn't settled, and came out 4.01 eV above the valence-band top and 4.36 eV below the conduction-band bottom. It takes more than one electron at once (negative U), and there the charge +1 lies 0.35 eV higher. (0/−1) isn't settled, and came out 4.12 eV above the valence-band top and 4.26 eV below the conduction-band bottom. (−1/−2) lies 4.98 eV above the valence-band top and 3.40 eV below the conduction-band bottom.", "Counting from the valence-band top, the study from r²SCAN's energies, in HSE06's gap of 5.5 eV, has (+4/+3) at 0.38 eV; (+3/+2) at 0.97 eV; (+2/0) at 1.95 eV; (0/−1) unsettled at 1.97 eV; (−1/−2) at 3.53 eV. That puts (+4/+3) 5.10 eV, (+3/+2) 4.52 eV, (+2/0) 3.54 eV and (−1/−2) 1.96 eV below HSE06's conduction-band bottom. That study's energy at a charge of −1 isn't plain r²SCAN's, whose self-interaction tends to spread a carrier. The trapped hole's energy is taken from its orbital, as calculated in the same structure without that carrier. Not all of that study's levels are settled.", "At a charge of −2, it has 4 O at 1.92 Å, where Ge had 4 O at 1.70 Å. At a charge of −1, with one unpaired electron and 92% of the atoms' spin on one O, it has 4 O at 1.86 to 2.13 Å, where Ge had 4 O at 1.70 Å, and lies 0.4 Å off the site. At a charge of 0, with two unpaired electrons and 93% of the atoms' spin on two O, it has 4 O at 1.81 to 2.11 Å, where Ge had 4 O at 1.70 Å, and lies 0.5 Å off the site. At a charge of +2, with two unpaired electrons and 99% of the atoms' spin on two O, it has 2 O at 1.82 Å, where Ge had 4 O at 1.70 Å (of which 2 O are now 3.28 to 3.40 Å away), and lies 2.0 Å off the site, and one O atom has moved 1.4 Å off its site, and two O have formed a bond of 1.16 Å. At a charge of +3, with one unpaired electron and 97% of the atoms' spin on three O, it has 4 O at 1.82 to 2.10 Å, where Ge had 4 O at 1.70 Å (of which 2 O are now 3.38 to 3.47 Å away), and lies 2.3 Å off the site, and 2 O atoms have moved 1.1 to 1.5 Å off their sites, and two O have formed a bond of 1.17 Å.", "The defect's own relaxation in DD-RSH-CAM gained 1.45 eV at +4, 1.76 eV at +3, 0.60 eV at +2, 0.54 eV at +1, 0.29 eV at 0, 1.04 eV at −1 and 0.13 eV at −2. With self-interaction taken out, the study in r²SCAN traps a hole 3.53 eV from the valence-band top, at a charge of −1. Methods can differ by half an eV or more on such a carrier, even on one structure.", "The following capture's numbers are only for information, and aren't settled, since its level isn't. At a charge of 0 the defect can capture an electron from the conduction-band bottom, which frees 4.26 eV. The atoms then move, by 3.7 amu^½ Å in mass-weighted distance, and give 1.55 eV to phonons, so the emission peaks at 2.71 eV. Of that relaxation, 0.35 eV is the correction for the cell's size, mostly for the ions' polarisation beyond it. The motion and its forces are only those within the cell. By the forces that set off that motion, the phonons' mean energy is 59 meV, and so the Huang–Rhys factor is 26. That makes the band 0.71 eV wide at half its height in the cold, and 0.79 eV at 300 K. The two states' parabolas cross 1.2 eV up, which is the classical barrier to capture without light. Any error in DD-RSH-CAM's gap passes into these energies.", "In our tests on oxides of Zn, Cd or main-group metals, DD-RSH-CAM's gap was usually wider than the measured one, in nine of them by 0.7 eV on average. So this gap may be too wide, and levels may lie nearer one edge or both than is given.", "The search can miss holes that are trapped on separate anions, and the hybrid was given a further start for them only where its notes say so, on one choice of atoms. So a state with several holes may lie lower than any here, by some tenths of an eV or more, which would move or add levels on the valence band's side.", "At a charge of +4, +3 or +2, some of the holes are in a bond between the host's own O atoms. In DD-RSH-CAM the lowest such bond that we found in the perfect crystal, calculated likewise, has its own level (+2/0) 1.80 eV above the valence-band top. The perfect crystal wasn't tried with several such bonds, which may attract each other, so a level at which a second one forms may still be the host's.", "At a charge of +2 and +3 it has moved so far that it is really an interstitial beside a vacancy."]}, "run_times": ["HSE06 single point, with a search for lower states, in our DFT code, 2 runs (72 atoms): 227 to 269 s each on 8 vCPUs (AMD EPYC, Intel Xeon).", "HSE06 relaxation, with a search for lower states, in our DFT code, 12 runs (72 atoms): 289 to 3,593 s each on 8 vCPUs (AMD EPYC, Intel Xeon).", "HSE06 band edges of the host in our DFT code (9 atoms): 13 s on 16 vCPUs (AMD EPYC).", "HSE06 relaxation of the host's own cell in our DFT code (9 atoms): 27 s on 8 vCPUs (AMD EPYC).", "HSE06 band edges of the host in our DFT code (9 atoms): 71 s on 8 vCPUs (Intel Xeon).", "DD-RSH-CAM single point, with a search for lower states, in our DFT code, 2 runs (72 atoms): 865 to 1,813 s each on 8 vCPUs (AMD EPYC, Intel Xeon).", "DD-RSH-CAM relaxation, with a search for lower states, in our DFT code, 14 runs (72 atoms): 810 to 7,234 s each on 8 vCPUs (AMD EPYC, Intel Xeon).", "DD-RSH-CAM band edges of the host in our DFT code (9 atoms): 24 s on 16 vCPUs (AMD EPYC).", "DD-RSH-CAM relaxation of the host's own cell in our DFT code (9 atoms): 123 s on 8 vCPUs (Intel Xeon).", "DD-RSH-CAM band edges of the host in our DFT code (9 atoms): 52 s on 8 vCPUs (Intel Xeon).", "HSE06 single point of a reference in our DFT code, 2 runs (2 atoms): 20 to 28 s each on 8 vCPUs (AMD EPYC).", "r²SCAN single point, with a search for lower states, in our DFT code, 7 runs (72 atoms): 37 to 423 s each on 8 vCPUs (AMD EPYC, Intel Xeon).", "r²SCAN single point of a reference in our DFT code, 2 runs (2 atoms): 4 to 6 s each on 8 vCPUs (AMD EPYC).", "G₀W₀ of the host in our DFT code (9 atoms): 6 s on 16 vCPUs (AMD EPYC).", "G₀W₀ of a doped supercell in our DFT code (72 atoms): 480 s on 16 vCPUs (Intel Xeon)."]}